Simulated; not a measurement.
{"formula": "MnPt12Al3", "space_group": "P4/mmm", "property": "electric field gradients and quadrupole couplings", "method": {"name": "r²SCAN", "program": "dft", "known_error": "These runs use the DFT code's usual PAW data, as the ground state did."}, "notes": ["The gradients are for atoms at rest. Vzz is the tensor's principal value of largest size. A coupling is the size of eQVzz/h, for the isotope's tabulated quadrupole moment Q (Stone, IAEA, INDC(NDS)-0833, 2021). A site's number counts its element's sites in the structure's order.", "Spin–orbit coupling is left out, which can move the gradients at and beside Pt. In our tests it moved some heavy elements' by next to nothing, and Bi's in Bi₂Se₃ by over half.", "The gradients are those of the magnetic state, whose order, uneven filling of the orbitals or slight distortion can give a site a gradient or an asymmetry that the structure's symmetry forbids. Where it makes a site's atoms differ, the largest is given. An NQR line leaves out the hyperfine field of that order, which would split it.", "The remaining notes are on the crystal's structure and ground state.", "r²SCAN can give a metal moments that are too large, or that the real one lacks, and can choose the wrong order."], "caution": "Some of these results are doubtful; see the notes after them.", "values": {"sites": {"Mn": {"Vzz_1e21_V_per_m2": null}, "Pt1": {"Vzz_1e21_V_per_m2": -5.08, "asymmetry": 0.0, "Vzz_axis": "along c"}, "Pt2": {"Vzz_1e21_V_per_m2": -11.0, "asymmetry": 0.0, "Vzz_axis": "along c"}, "Pt3": {"Vzz_1e21_V_per_m2": -10.0, "asymmetry": 0.0, "Vzz_axis": "along c"}, "Pt4": {"Vzz_1e21_V_per_m2": -6.94, "asymmetry": 0.12, "Vzz_axis": "at right angles to c"}, "Pt5": {"Vzz_1e21_V_per_m2": -11.9, "asymmetry": 0.07, "Vzz_axis": "at right angles to c"}, "Al1": {"Vzz_1e21_V_per_m2": 0.0}, "Al2": {"Vzz_1e21_V_per_m2": -0.09, "asymmetry": 0.0, "isotope": "27Al", "quadrupole_coupling_size_MHz": 0.336, "highest_NQR_line_MHz": 0.101}}}, "structure": {"cell": {"a": 3.897, "c": 15.564}, "sites": [["Mn", "1a", 0, 0, 0], ["Pt", "1c", 0.5, 0.5, 0], ["Pt", "1d", 0.5, 0.5, 0.5], ["Pt", "2h", 0.5, 0.5, 0.2512], ["Pt", "4i", 0, 0.5, 0.1268], ["Pt", "4i", 0, 0.5, 0.3753], ["Al", "1b", 0, 0, 0.5], ["Al", "2g", 0, 0, 0.2503]], "relaxed_in": "r²SCAN", "starting_structure": "a guess, made by putting other elements into a known structure and scaling its cell"}, "ground_state": {"method": "r²SCAN", "program": "dft", "energy_above_hull_meV_per_atom": 17, "magnetic_order": "antiferromagnetic", "kind_of_order_is_decided_in_this_method": false}, "notes_on_the_results": {"notes": ["In 10²¹ V/m², Vzz comes out as +0.12 (asymmetry 0.00) at Mn. That isn't given as a value, since it changes much with the k-points.", "At Pt1, a coarser mesh of k-points changes the gradient by 6%.", "By Löwdin's projections in the DFT code, Pt2's d orbitals hold 8.95 electrons, and dxy + dx²−y² − (dxz + dyz)/2 − dz² is +0.06, with z along the axis of Vzz; Pt3's d orbitals hold 8.96 electrons, and dxy + dx²−y² − (dxz + dyz)/2 − dz² is +0.06, with z along the axis of Vzz; Pt5's d orbitals hold 8.96 electrons, and dxy + dx²−y² − (dxz + dyz)/2 − dz² is +0.06, with z along the axis of Vzz. These counts move charge from anions to cations, so they compare only between sites with like neighbours, and to about 0.03 electron. A positive imbalance makes Vzz more positive, but uneven p orbitals, which aren't counted, often outweigh it.", "At Al1, Vzz is under 0.005 in size, and is counted as zero.", "The gradient at Pt1, Pt2, Pt3, Pt4 and Pt5 is what is left of large parts that cancel.", "At Al2, a coarser mesh of k-points may change the gradient by up to a quarter, or by 0.04 × 10²¹ V/m² where it is small.", "We haven't compared a gradient at Pt1, Pt2, Pt3, Pt4 and Pt5 with measurement, so the known error doesn't cover it.", "The remaining notes are on the crystal's structure and ground state.", "The magnetic order is undecided, since the lowest states are too close to rank with confidence."]}, "run_times": {"this_property": ["r²SCAN single point with electric field gradients (32 atoms, 242 k-points, spin-polarised): 4.6 min on 16 vCPUs (Intel Xeon).", "r²SCAN single point with electric field gradients on a coarser k-mesh as a check (32 atoms, 128 k-points, spin-polarised): 2.1 min on 16 vCPUs (Intel Xeon).", "r²SCAN single point (32 atoms, 576 k-points, spin-polarised): 2.2 min on 16 vCPUs (AMD EPYC).", "Together these used 2.4 vCPU-hours."]}}